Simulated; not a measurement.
{"material": "amorphous Sb₄₀Ga₂₄Te₂₆Se₁₀", "family": "selector and phase-change alloys", "design": {"base": "Sb", "second": "Se", "second_percent": 10, "third": "Te", "third_percent": 26, "fourth": "Ga", "fourth_percent": 24}, "nominal_atomic_percent": {"Ga": 24.0, "Sb": 40.0, "Se": 10.0, "Te": 26.0}, "method": "A learned potential (a NEP) cooled 6 melts of about 100 atoms (starting temperature 1200 K) at 0.7 K/ps, under 0.3 GPa, and another, PET-MAD, annealed them. r²SCAN+rVV10 then relaxed each glass's atoms and volume at 0 K. The melts were cooled under a load, which was chosen to bring six trial glasses near their measured densities. So fast a quench leaves more disorder than a real glass has, and the composition may really crystallise or unmix. The cells were relaxed in r²SCAN+rVV10 at one k-point, without spin, first by VASP and then more tightly by our DFT code, which moved a cell's atoms by up to 0.37 Å. The density, the neighbours, the spectrum and HSE06's levels are our DFT code's, of the cells as it left them. The moduli, the formation energy and any dielectric constant are VASP's, of the cells as VASP had left them. A cell counts as relaxed if no force is over 0.15 eV/Å. A learned potential proposes how the ions follow a strain or a field, and directions in which it slides are pinned. That can leave one cell's modulus a fifth too high. The moduli are Voigt's averages, an upper bound. Neighbours are counted within 0.4 Å of the sum of their covalent radii but not across four-membered rings, and their means are over the atoms. The mean bond length averages each kind of bond's median. The formation energy is from the elements' crystals and molecules, whose runs had their own cutoff and k-meshes, with no correction. The electrons' responses are plain r²SCAN's. The spectrum is our DFT code's, of independent electrons on a 2×2×2 mesh, with the empty bands raised by HSE06's shift. Tauc's line is fitted where α is 100,000 to 400,000 per cm. The index is at 1550 nm, from that spectrum alone. The index leaves out the defects' absorption, below the Tauc gap or under 0.25 eV in r²SCAN. A nearly gapless cell's index can be a fifth from the others'. In plain r²SCAN the mean gap of the cells is 0.46 eV at Γ, but 0.29 eV on the spectrum's mesh, so a gap at Γ can overstate a cell's band gap.", "check_against_measurements": {"summary": "Against measurements on chalcogenide films and glasses, this method's mean error, and its root-mean-square error in a change, were: density 3% low and 4% (32 cases, and 1 with no value); Young's modulus 14% low and 20% (32 cases); index 7% high and 11% (18 cases); dielectric constant κ 4% high and 24% (8 cases, and 2 with no value); Tauc gap 22% low and 29% (27 cases). Over amorphous materials of all sorts, they were 1% high and 2% for 50 bond lengths, and 1% high and 13% for 53 coordination numbers. Between like materials the Tauc gap did no better than predicting no change. There were too few cases to judge dielectric constant κ. No formation energy or thermal conductivity was compared. The check didn't have our DFT code's relaxation, spectra and levels, so the errors with those are untested.", "properties": {"density": {"bar": "met", "least_change_taken_as_resolved": "10%"}, "Young's modulus": {"bar": "missed, with an error in a change of 20%, against a bar of 13% and 44% for predicting no change", "least_change_taken_as_resolved": "22%"}, "refractive index": {"bar": "missed, with an error in a change of 11%, against a bar of 3.5% and 22% for predicting no change", "least_change_taken_as_resolved": "13%"}, "mean bond length": {"bar": "missed, with an error in a change of 2.7% among films, against a bar of 2% and 22% for predicting no change", "least_change_taken_as_resolved": "4%"}, "mean coordination number": {"bar": "missed, with an error in a change of 13% (15% among films), against a bar of 10% and 69% for predicting no change", "least_change_taken_as_resolved": "17%"}}, "failed": {"Tauc gap, between like materials": "an error in a change of 29%, against a bar of 9% and 24% for predicting no change"}}, "density_g_per_cm3": {"mean": 5.637, "standard_error": 0.017, "cells": 6}, "youngs_modulus_gpa": null, "refractive_index": {"mean": 4.444, "standard_error": 0.05, "cells": 6}, "tauc_gap_ev": {"mean": 0.632, "standard_error": 0.029, "cells": 6}, "mean_coordination": {"mean": 3.18, "standard_error": 0.016, "cells": 6}, "mean_bond_length_angstrom": {"mean": 2.722, "standard_error": 0.002, "cells": 6}, "formation_energy_ev_per_atom": {"mean": -0.14, "standard_error": 0.003, "cells": 6}, "reuss_lower_bound_on_youngs_modulus_gpa": null, "neighbours": {"Ga": {"Ga": {"number": 0.125, "median_distance_angstrom": 2.465}, "Sb": {"number": 0.993, "median_distance_angstrom": 2.682}, "Se": {"number": 0.944, "median_distance_angstrom": 2.451}, "Te": {"number": 1.938, "median_distance_angstrom": 2.664}}, "Sb": {"Ga": {"number": 0.596, "median_distance_angstrom": 2.682}, "Sb": {"number": 2.05, "median_distance_angstrom": 2.895}, "Se": {"number": 0.083, "median_distance_angstrom": 2.696}, "Te": {"number": 0.504, "median_distance_angstrom": 2.883}}, "Se": {"Ga": {"number": 2.267, "median_distance_angstrom": 2.451}, "Sb": {"number": 0.333, "median_distance_angstrom": 2.696}}, "Te": {"Ga": {"number": 1.788, "median_distance_angstrom": 2.664}, "Sb": {"number": 0.776, "median_distance_angstrom": 2.883}}}, "spectrum": {"note": "Near and below the gap it includes the defect states that so fast a quench leaves. There one cell's transition can dominate, and so coarse a mesh can exaggerate it. Points that those lowest transitions dominate are left out.", "photon_energy_ev": [0.1, 1.1, 1.6, 2.1, 2.6, 3.1, 3.6], "epsilon_2": [0.0, 6.408, 11.536, 14.869, 16.462, 16.879, 15.677]}, "each_cells_hse06_gap_between_levels_at_gamma_ev": [0.746, 0.479, 0.668, 0.98, 0.608, 0.478], "hse06_shift_of_the_spectrum_ev": 0.253, "each_cells_refractive_index": [4.549, 4.338, 4.452, 4.345, 4.635, 4.4], "notes_on_the_results": {"why_null": "Values of youngs_modulus_gpa and reuss_lower_bound_on_youngs_modulus_gpa that aren't known to be sound are left out.", "remarks": ["Cell 1 gave no response to a field. As VASP had left it, its gap in r²SCAN is under 0.25 eV on the spectrum's finer mesh, which is too narrow for a finite field, and its response is left out.", "Cell 2 gave no response to a field. The electrons didn't reach self-consistency.", "Cell 3 gave no response to a field. As VASP had left it, its gap in r²SCAN is under 0.25 eV on the spectrum's finer mesh, which is too narrow for a finite field, and its response is left out.", "HSE06's highest filled and lowest empty levels at Γ may be a defect's.", "HSE06's shift is how much further apart it puts the six levels on each side of the gap, on average, than r²SCAN does.", "Tauc's line is fitted to the cells' mean r²SCAN spectrum of independent electrons, raised by HSE06's shift, where α is 100,000 to 400,000 cm⁻¹.", "The cells that have a spectrum have a mean density of 5.637 g/cm³.", "These cells' mean spectrum absorbs at the index's wavelength (α is about 40,000 cm⁻¹), so that figure is the real part."]}, "run_times": ["melt and quench on a learned NEP in LAMMPS, and an anneal on PET-MAD-S 1.6, 6 runs (100 atoms): 710 to 932 s each on 4 vCPUs (AMD EPYC, Intel Xeon).", "r²SCAN+rVV10 relaxation in our DFT code, 6 runs (100 atoms): 143 to 345 s each on 8 vCPUs (AMD EPYC, Intel Xeon).", "r²SCAN optical spectrum and HSE06 levels in our DFT code, 6 runs (100 atoms): 124 to 181 s each on 16 vCPUs (AMD EPYC, Intel Xeon)."]}